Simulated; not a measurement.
{"formula": "Ac2SnBr8", "space_group": "C2/m", "property": "Mössbauer parameters", "of": {"nucleus": "119Sn"}, "method": {"name": "r²SCAN+rVV10", "program": "dft", "known_error": "In our tests its isomer shifts missed 27 measured ones by 0.12 mm/s on average, and its splittings were typically a quarter off, and too large for tin(II)."}, "notes": ["The parameters are for atoms at rest. Velocities are for the γ ray of 23.87 keV. The splitting has the sign of eQVzz, for the excited level's tabulated quadrupole moment Q of −132 mb (Stone, IAEA, INDC(NDS)-0833, 2021).", "The isomer shift is against CaSnO₃ or SnO₂, from the density at the nucleus by a straight line that is fitted to the measured shifts of 27 sites. How well it ranks similar crystals hasn't been tested.", "Spin–orbit coupling is left out, which can move the gradients at and beside Sn. In our tests it moved some heavy elements' by next to nothing, and Bi's in Bi₂Se₃ by over half.", "The remaining notes are on the crystal's structure and ground state.", "The gap of a halide in r²SCAN+rVV10 is typically 25 to 35% too narrow, by our tests."], "values": {"sites": {"Sn": {"isomer_shift_mm_per_s": 4.25, "quadrupole_splitting_mm_per_s": -0.47, "Vzz_1e21_V_per_m2": 5.55, "asymmetry": 0.39, "Vzz_axis": "at 72° to its shortest bond (to Br)"}}}, "structure": {"cell": {"a": 21.587, "b": 4.45, "c": 7.764, "beta": 89.84}, "sites": [["Ac", "4i", 0.3396, 0, 0.6761], ["Sn", "2a", 0, 0, 0], ["Br", "4i", 0.105, 0, 0.5412], ["Br", "4i", 0.139, 0, 0.0309], ["Br", "4i", 0.2667, 0, 0.3105], ["Br", "4i", 0.4847, 0, 0.7496]], "relaxed_in": "r²SCAN+rVV10", "starting_structure": "a calculated one from the Alexandria database"}, "ground_state": {"method": "r²SCAN+rVV10", "program": "dft", "energy_above_hull_meV_per_atom": 60, "magnetic_order": "none"}, "notes_on_the_results": {"notes": ["By Löwdin's projections, Sn's valence shell holds 1.97 s and 1.40 p electrons, of which the p orbital along the axis of Vzz holds 0.42 electrons, and the two across it 0.49 each on average. These counts move charge from anions to cations, so they compare only between sites with like neighbours, and to about 0.03 electron. In our tests an imbalance of under 0.2 electron followed the gradient poorly. In a few test crystals an s electron was worth about +3.6 mm/s of shift, and a p electron −0.4."]}, "run_times": {"this_property": ["r²SCAN+rVV10 single point with electric field gradients (11 atoms, 135 k-points): 20 s on 16 vCPUs (Intel Xeon).", "r²SCAN+rVV10 single point (11 atoms, 135 k-points): 14 s on 16 vCPUs (AMD EPYC).", "Together these used 9.1 vCPU-minutes."]}}